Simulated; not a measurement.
{"reaction": "[Mn(H₂O)₆]³⁺ + C₂H₃O₂⁻ ⇌ [Mn(C₂H₃O₂)(H₂O)₅]²⁺ + H₂O", "what": "Binding of C₂H₃O₂⁻, to give Mn(III) with 1 × acetate, at a net charge of +2", "ligand": {"name": "acetate", "as_a_neutral_molecule": "C₂H₄O₂", "SMILES_without_its_movable_protons,_and_with_its_donors_numbered": "[O-:1]C(C)=[O:2]"}, "about": "An equilibrium in water at 25 °C and infinite dilution, of the sort that decides what wet etches, cleans and polishes dissolve and keep in solution. A complex here has one central atom, and is given in its lowest form found, with whatever number of bound waters that has. Ions and ligands are crossed to fill series, so many of these species would really precipitate, polymerise or react further, or form too slowly to be seen, and none of that is considered.", "series": ["Binding of C₂H₃O₂⁻, to give M(III) with 1 × acetate, at a net charge of +2", "Binding of L, with a charge of −1, to give Mn(III) with 1 × L, at a net charge of +2", "Binding of C₂H₃O₂⁻, to give Mn(III) with n × acetate, at a net charge of +3 − n"], "method": {"solvent": "There are two models of the water, both inside a continuum. The fuller one gives each solute 12 explicit outer waters, beyond any that are bound to its centre. The other has no outer waters. The continuum has no hydrogen bonds, and hydrates small or highly charged ions too weakly, so without outer waters a reaction that neutralises charge is often too favourable by many powers of ten.", "structures": "The learned potential OrbMol-v2, with a cheap continuum and corrections from DFT, searched the number of bound waters, the donors, the protons' places, the shape and the conformation. The lowest forms were then relaxed in B3LYP-D4 by PySCF, in C-PCM water with SMD's radii, with def2-SVP on H to F, def2-TZVP on heavier atoms (less the main groups' f functions), and diffuse functions on N, chalcogens and halogens. They were ranked by their free energy in ωB97M-V, the main method, less 8 kJ/mol for each bound water, which is our estimate of its gain from outer waters. The lowest was given outer waters, as were any close second and any likely form with one or two more bound waters, which may last only among outer ones. The lowest of those was then taken, by that method and the potential's vibrations, or by DFT's own where those were in doubt. It's used in every method. The model with no outer waters uses the form from which that cluster was begun, which needn't be its own lowest. Except under its clusters, a species is described below as it is with no outer waters.", "outer_waters": "The learned potential searched about 250 arrangements of the outer waters on that form, and B3LYP-D4 relaxed the whole of the likeliest cluster in which the solute keeps its protons and ligands. Its vibrations are from one-sided differences of DFT's forces, less the potential's estimate of their anharmonic error. A solute X has the chemical potential of X(H₂O)₁₂, less that of (H₂O)₁₂ at a twelfth of the liquid's concentration. One minimum so stands for the liquid's many arrangements. Bound waters may come off as it relaxes, which leaves more than 12 outer ones, and those further ones are subtracted at water's own chemical potential. The solute's conformation isn't searched again among the waters, so it may keep an inner hydrogen bond that they would really open. A free ligand, or an ion with only water's ligands, usually has the mean of two or three independent searches. Any CCSD(T) value with outer waters is ωB97M-V's, plus what CCSD(T) changes in the reaction without them, in which each proton is for this counted as H₃O⁺ less H₂O. There is none if a species has another form among the waters.", "free_energies": "All methods share the terms for nuclear motion: a rigid rotor with B3LYP-D4's unscaled harmonic vibrations, from differences of its forces, with Grimme's free-rotor entropy for modes under about 100 cm⁻¹. Small imaginary wavenumbers, which waters' nearly free turns often give, count as real. The terms include the spin's multiplicity and the symmetry number, which for a complex and its clusters is that of its donors on the nearest ideal polyhedron, halved if it's chiral and its ligand isn't. A linear complex has the whole molecule's, if that is larger. Other forms, conformers and orbital degeneracy aren't counted. Solutes are at 1 mol/L, and water is the pure liquid.", "stand_ins": "So it searched again, with a closed-shell element standing in for the centre, for the forms of [Mn(C₂H₃O₂)(H₂O)₅]²⁺. DFT relaxed both results with the real element, and the second was taken if it was clearly lower or a new form.", "energies": "Final energies are single points by PySCF, in the def2-TZVPD basis with density fitting, in SMD's continuum of water at 25 °C, with SMD18's radii for Br and I and at least 2 Å for each metal. Elements past Kr have def2's scalar-relativistic core potentials, and there is no other relativity, no spin–orbit coupling and no counterpoise correction. The second continuum is C-PCM, with 1.2 times the van der Waals radii (1.32 Å for H, and at least 2.4 Å for metals) and no surface tensions. The values in a vacuum are on the same structures. There most ions with two or more negative charges don't bind their last electrons, which only the basis holds in. Open shells are unrestricted. Several fillings of the centre's open shell were tried where its levels lie close.", "water": "With outer waters, a water molecule's chemical potential is the step from (H₂O)₁₂ to (H₂O)₁₃, by the means of about 16 searches of each. Without them, it's that of one molecule in the continuum, at 55.34 mol/L.", "properties": "Charges, spins and Wiberg's bond orders are of ωB97M-V's orbitals in SMD, in intrinsic atomic orbitals that are built on the free atoms' Hartree–Fock orbitals. The frontier levels are that calculation's too, where the lowest empty one is often a diffuse state, and the dipole is about the centre of mass.", "tests": "Of 464 species that were searched again with twice the starts, 13 came out over 14 kJ/mol lower with outer waters, which is 2.5 powers of ten in a constant, and 13 as much higher. The largest fall was 25 kJ/mol. Of 925 searches of outer waters on ions that had several, 1 ended over 25 kJ/mol above their middle one, or the lower of two. Such a stray is left out, but wouldn't be noticed in a complex with a ligand, which nearly always has only one. In 189 reactions with no outer waters, ωB97M-V/def2-QZVPPD was 2.9 kJ/mol from the main method on average (4.2% of their free energies' mean size). In 189 reactions with no outer waters, ωB97M-V by Psi4 was 0.9 kJ/mol from the main method on average (1.3% of their free energies' mean size).", "runs": "The runs below include those on rival forms, whose warnings needn't apply to the forms that are used."}, "results": [{"model": "with 12 outer waters", "equation": "[Mn(H₂O)₆]³⁺ + C₂H₃O₂⁻ ⇌ [Mn(C₂H₃O₂)(H₂O)₅]²⁺ + H₂O", "known_error": "Against 553 binding constants that were measured, or follow from measured constants, ωB97M-V's values with 12 outer waters were 2.5 powers of ten off on average (50% of their mean size), with a mean error of +1.8. The other methods' average misses were: PBE0-D3(BJ) 3.3, r²SCAN-D4 2.9, CCSD(T) 2.5 (on 131). Between like-charged cases that differ only in the ion or the ligand, the 2741 changes were off by 67% of their measured mean size, and 92% of the 1754 of a power of ten or more had the right sign. Within one oxidation state, the 2708 changes were off by 67% of their measured mean size, and 92% of the 1736 of a power of ten or more had the right sign. The check of ωB97M-V, whose marks were 2 powers of ten, 50% and 85%, was missed. For the 270 with a ligand that we class, like this one, as binding by one donor, the mean error was +0.3, with a standard deviation of 1.9. For the 51 with this case's charges, the mean error was +0.3, with a standard deviation of 2.1. For the 4 with this ion, the mean error was −0.1. For the 17 with this ligand, the mean error was +0.6, with a standard deviation of 1.3.", "scatter": "Independent searches of one solute's outer waters scatter by about 6 kJ/mol, which here is a standard deviation of about 1.3 in the value.", "log₁₀ K of binding": {"ωB97M-V": 7.4, "PBE0-D3(BJ)": 6.9, "r²SCAN-D4": 6.9}, "agreement": "The 3 methods agree in sign, and span 0.5, or 7% of ωB97M-V's value. They share the structures and the model of the water, whose errors aren't in that spread."}, {"model": "with no outer waters", "equation": "[Mn(H₂O)₆]³⁺ + C₂H₃O₂⁻ ⇌ [Mn(C₂H₃O₂)(H₂O)₅]²⁺ + H₂O", "known_error": "Against 553 binding constants that were measured, or follow from measured constants, ωB97M-V's values with no outer waters were 9.3 powers of ten off on average (185% of their mean size), with a mean error of +9.3. The other methods' average misses were: PBE0-D3(BJ) 10.0, r²SCAN-D4 10.1, LC-ωPBE-D3(BJ) 10.4, CCSD(T) 9.1 (on 188). Between like-charged cases that differ only in the ion or the ligand, the 2741 changes were off by 121% of their measured mean size, and 93% of the 1754 of a power of ten or more had the right sign. Within one oxidation state, the 2708 changes were off by 120% of their measured mean size, and 93% of the 1736 of a power of ten or more had the right sign. The check of ωB97M-V, whose marks were 2 powers of ten, 50% and 85%, was missed. For the 270 with a ligand that we class, like this one, as binding by one donor, the mean error was +6.9, with a standard deviation of 5.1. For the 51 with this case's charges, the mean error was +10.5, with a standard deviation of 5.4. For the 4 with this ion, the mean error was +18.1. For the 17 with this ligand, the mean error was +5.8, with a standard deviation of 2.4.", "log₁₀ K of binding": {"ωB97M-V": 18.9, "PBE0-D3(BJ)": 20.0, "r²SCAN-D4": 21.1, "LC-ωPBE-D3(BJ)": 19.1}, "agreement": "The 4 methods agree in sign, and span 2.2, or 12% of ωB97M-V's value. They share the structures and the model of the water, whose errors aren't in that spread.", "in_another_continuum": {"ωB97M-V in C-PCM": 29.3}}], "free_energy's_parts_kJ_per_mol": {"ωB97M-V energy in a vacuum": -1435.4, "ωB97M-V SMD solvation": 1313.0, "B3LYP-D4 nuclear motion, with spin and symmetry": 14.3, "total with no outer waters": -108.1, "ωB97M-V change to the model with outer waters": 65.7, "total with 12 outer waters": -42.5}, "species": [{"species": "[Mn(H₂O)₆]³⁺", "spin": "quintet", "spins_tried": ["quintet"], "ωB97M-V_⟨S²⟩": 6.028, "coordination_number": 6, "shape": "octahedral", "bonds_to_the_centre": [{"donor": "H₂O", "B3LYP-D4_lengths_Å": [1.959, 1.96, 1.96, 1.968, 2.158, 2.159], "ωB97M-V_bond_orders": [0.37, 0.37, 0.37, 0.36, 0.2, 0.19]}], "ωB97M-V_charges_e": {"Mn": 1.8, "H₂O, on average": 0.2}, "ωB97M-V_spin_on_the_centre": 3.86, "most_positive_proton": {"on": "O", "ωB97M-V_charge_e": 0.467, "B3LYP-D4_bond_length_Å": 0.977}, "ωB97M-V_levels_eV": {"highest filled": -11.719, "lowest empty": -2.936}, "ωB97M-V_dipole_D": 3.14, "ωB97M-V_SMD_solvation_energy_kJ_per_mol": -1987.3, "B3LYP-D4_zero_point_energy_kJ_per_mol": 394.2, "symmetry_number": 24, "searched": {"relaxations by the learned potential": 264, "constitutions ranked by DFT": 7, "forms that DFT began to relax": 6}, "its_clusters_with_outer_waters": [{"hydrogen_bonds_given_to_the_outer_waters": 12, "hydrogen_bonds_taken_from_them": 2, "ωB97M-V_charge_on_them_e": 1.04, "B3LYP-D4_bonds_to_the_centre_Å": {"H₂O": [1.926, 1.937, 1.943, 1.98, 2.192, 2.28]}, "ωB97M-V_chemical_potential_less_that_with_no_outer_waters_kJ_per_mol": -107.9}, {"hydrogen_bonds_given_to_the_outer_waters": 11, "hydrogen_bonds_taken_from_them": 2, "ωB97M-V_charge_on_them_e": 0.99, "B3LYP-D4_bonds_to_the_centre_Å": {"H₂O": [1.933, 1.938, 1.944, 1.977, 2.217, 2.255]}, "ωB97M-V_chemical_potential_less_that_with_no_outer_waters_kJ_per_mol": -108.4}, {"hydrogen_bonds_given_to_the_outer_waters": 12, "hydrogen_bonds_taken_from_them": 1, "ωB97M-V_charge_on_them_e": 1.03, "B3LYP-D4_bonds_to_the_centre_Å": {"H₂O": [1.927, 1.945, 1.957, 1.99, 2.166, 2.262]}, "ωB97M-V_chemical_potential_less_that_with_no_outer_waters_kJ_per_mol": -102.8}]}, {"species": "C₂H₃O₂⁻", "spin": "singlet", "ωB97M-V_most_negative_donor's_charge_e": -0.8, "ωB97M-V_levels_eV": {"highest filled": -9.431, "lowest empty": 1.207}, "ωB97M-V_dipole_D": 5.56, "ωB97M-V_SMD_solvation_energy_kJ_per_mol": -301.2, "B3LYP-D4_zero_point_energy_kJ_per_mol": 126.5, "symmetry_number": 1, "searched": {"relaxations by the learned potential": 132, "constitutions ranked by DFT": 1, "forms that DFT began to relax": 1}, "its_clusters_with_outer_waters": [{"hydrogen_bonds_given_to_the_outer_waters": 0, "hydrogen_bonds_taken_from_them": 5, "ωB97M-V_charge_on_them_e": -0.38, "ωB97M-V_chemical_potential_less_that_with_no_outer_waters_kJ_per_mol": -10.3}, {"hydrogen_bonds_given_to_the_outer_waters": 0, "hydrogen_bonds_taken_from_them": 6, "ωB97M-V_charge_on_them_e": -0.39, "ωB97M-V_chemical_potential_less_that_with_no_outer_waters_kJ_per_mol": -15.6}, {"hydrogen_bonds_given_to_the_outer_waters": 0, "hydrogen_bonds_taken_from_them": 5, "ωB97M-V_charge_on_them_e": -0.39, "ωB97M-V_chemical_potential_less_that_with_no_outer_waters_kJ_per_mol": -14.6}]}, {"species": "[Mn(C₂H₃O₂)(H₂O)₅]²⁺", "spin": "quintet", "spins_tried": ["quintet"], "ωB97M-V_⟨S²⟩": 6.041, "coordination_number": 6, "shape": "octahedral", "opposite_each_other": ["H₂O and H₂O", "H₂O and H₂O", "H₂O and carboxyl O of C₂H₃O₂"], "bonds_to_the_centre": [{"donor": "carboxyl O of C₂H₃O₂", "B3LYP-D4_lengths_Å": [1.858], "ωB97M-V_bond_orders": [0.57]}, {"donor": "H₂O", "B3LYP-D4_lengths_Å": [1.97, 1.99, 2.023, 2.193, 2.202], "ωB97M-V_bond_orders": [0.37, 0.31, 0.29, 0.18, 0.17]}], "ωB97M-V_charges_e": {"Mn": 1.75, "C₂H₃O₂": -0.46, "H₂O, on average": 0.14}, "ωB97M-V_spin_on_the_centre": 3.88, "most_positive_proton": {"on": "O", "ωB97M-V_charge_e": 0.458, "B3LYP-D4_bond_length_Å": 0.975}, "ωB97M-V_levels_eV": {"highest filled": -11.098, "lowest empty": -2.199}, "ωB97M-V_dipole_D": 15.9, "ωB97M-V_SMD_solvation_energy_kJ_per_mol": -944.7, "B3LYP-D4_zero_point_energy_kJ_per_mol": 459.7, "symmetry_number": 4, "searched": {"relaxations by the learned potential": 352, "constitutions ranked by DFT": 28, "forms that DFT began to relax": 18}, "other_forms": [{"form": "[Mn(C₂H₄O₂)(OH)(H₂O)₄]²⁺", "spin": "quintet", "shape": "octahedral", "donors": {"carboxyl O of C₂H₄O₂": 1, "H₂O": 4, "OH": 1}, "the_ligands'_movable_protons_are_on": {"carboxyl O": 1}, "free_energy_above_it_with_no_outer_waters_kJ_per_mol": {"ωB97M-V": -11.4, "PBE0-D3(BJ)": -9.2, "r²SCAN-D4": -10.1, "LC-ωPBE-D3(BJ)": -10.6}}], "B3LYP-D4_harmonic_wavenumbers_cm⁻¹": "28 45 74 79 90 101 111 133 142 148 160 183 192 200 214 221 238 260 304 316 354 372 379 422 430 464 489 505 539 555 573 606 673 725 744 751 936 1014 1045 1049 1299 1369 1404 1414 1542 1574 1574 1575 1578 1653 2809 3050 3134 3176 3697 3709 3741 3742 3744 3771 3787 3818 3820", "B3LYP-D4_atoms_Å": "Mn 0.000 0.000 0.000; O 0.262 -1.208 -1.387; C -0.522 -2.110 -1.933; C 0.145 -2.938 -2.990; O -1.705 -2.262 -1.603; H 0.999 -3.470 -2.544; H -0.565 -3.654 -3.421; H 0.542 -2.275 -3.774; O -0.125 1.315 1.489; O 1.978 0.410 -0.104; O 0.401 -1.520 1.542; O -1.933 -0.370 0.074; O -0.367 1.675 -1.367; H -0.356 0.955 2.365; H -0.695 2.091 1.339; H 2.551 -0.297 -0.450; H 2.404 0.756 0.701; H -0.348 -1.786 2.101; H 1.134 -1.339 2.153; H -2.080 -1.182 -0.524; H -2.290 -0.567 0.959; H -1.248 2.083 -1.324; H 0.267 2.410 -1.341", "forms_compared_with_outer_waters": {"about": "Each is from its own search, and as DFT left it. Their free energies are by ωB97M-V and the learned potential's vibrations, and are unsure by about 10 kJ/mol. ", "forms": [{"form": "[Mn(C₂H₃O₂)(H₂O)₅]²⁺", "spin": "quintet", "shape": "octahedral", "donors": {"carboxyl O of C₂H₃O₂": 1, "H₂O": 5}, "free_energy_kJ_per_mol": 0}, {"form": "[Mn(C₂H₄O₂)(OH)(H₂O)₄]²⁺", "spin": "quintet", "shape": "octahedral", "donors": {"carboxyl O of C₂H₄O₂": 1, "H₂O": 4, "OH": 1}, "the_ligands'_movable_protons_are_on": {"carboxyl O": 1}, "free_energy_kJ_per_mol": 14}]}, "its_clusters_with_outer_waters": [{"hydrogen_bonds_given_to_the_outer_waters": 9, "hydrogen_bonds_taken_from_them": 1, "ωB97M-V_charge_on_them_e": 0.74, "B3LYP-D4_bonds_to_the_centre_Å": {"carboxyl O of C₂H₃O₂": [1.904], "H₂O": [1.933, 1.956, 1.962, 2.234, 2.248]}, "ωB97M-V_chemical_potential_less_that_with_no_outer_waters_kJ_per_mol": -63.2}], "the_first_cluster's_B3LYP-D4_atoms_Å": "Mn 0.000 0.000 0.000; O 0.353 -1.166 -1.463; C -0.341 -2.133 -1.993; C 0.361 -2.862 -3.106; O -1.488 -2.436 -1.623; H 1.303 -3.285 -2.725; H -0.274 -3.660 -3.511; H 0.620 -2.145 -3.900; O -0.255 1.244 1.487; O 1.938 0.305 0.051; O 0.259 -1.647 1.487; O -1.894 -0.346 -0.174; O -0.299 1.778 -1.342; H -0.151 0.918 2.437; H -1.066 1.839 1.473; H 2.409 0.476 -0.832; H 2.288 0.928 0.739; H -0.511 -1.705 2.097; H 1.030 -1.449 2.067; H -2.011 -1.230 -0.629; H -2.533 -0.216 0.604; H -1.236 2.094 -1.320; H 0.268 2.524 -1.015; O 1.456 3.627 -0.420; H 1.885 3.209 0.346; H 1.088 4.454 -0.074; O 3.103 0.661 -2.243; H 2.360 0.869 -2.868; H 3.679 1.441 -2.257; O -2.912 2.609 -1.147; H -3.241 3.341 -1.691; H -3.649 1.947 -1.098; O 0.001 0.444 3.972; H 0.079 1.177 4.631; H 0.874 -0.009 3.932; O -4.856 0.724 -0.737; H -5.758 1.074 -0.671; H -4.634 0.422 0.165; O -1.855 -1.395 3.323; H -2.103 -2.049 3.994; H -1.265 -0.743 3.774; O 2.313 -0.775 3.169; H 3.005 -1.273 3.631; H 2.738 0.039 2.825; O 2.903 1.764 2.069; H 3.768 2.198 2.012; H 2.335 2.371 2.571; O 0.884 1.132 -3.737; H 0.916 1.915 -4.308; H 0.351 1.403 -2.952; O -2.432 2.700 1.511; H -2.412 3.568 1.940; H -2.650 2.853 0.557; O 0.146 2.476 5.798; H -0.303 3.281 5.495; H 1.054 2.761 5.987; O -3.510 0.128 1.785; H -3.050 -0.416 2.470; H -3.243 1.058 1.948"}], "run_times": ["a search by a learned potential (OrbMol-v2, with a cheap continuum), with single points by B3LYP-D4 in C-PCM water in PySCF, 3 runs (3 to 22 atoms): 18 to 271 s each on 8 vCPUs (AMD EPYC, Intel Xeon).", "relaxation of the likeliest forms by B3LYP-D4 in C-PCM water, in PySCF, 3 runs (22 to 23 atoms): 941 to 1,560 s each on 8 vCPUs (AMD EPYC).", "a search by a learned potential (OrbMol-v2, with a cheap continuum), with single points and forces by B3LYP-D4 in C-PCM water in PySCF, 2 runs (22 to 26 atoms): 179 to 770 s each on 8 vCPUs (AMD EPYC, Intel Xeon).", "relaxation of the likeliest forms by B3LYP-D4 in C-PCM water, in PySCF, 2 runs (3 to 7 atoms): 17 to 29 s each on 4 vCPUs (AMD EPYC).", "vibrations by B3LYP-D4 in C-PCM water, in PySCF, 2 runs (3 to 7 atoms): 5 to 31 s each on 4 vCPUs (AMD EPYC).", "def2-TZVPD single points in PySCF, in four functionals in SMD water, and in ωB97M-V also in C-PCM and a vacuum, 10 runs (3 to 23 atoms): 11 to 1,860 s each on 4 vCPUs (AMD EPYC, Intel Xeon).", "vibrations by B3LYP-D4 in C-PCM water, in PySCF, 3 runs (19 to 23 atoms): 348 to 612 s each on 16 vCPUs (AMD EPYC).", "a search of outer waters by a learned potential (OrbMol-v2, with a cheap continuum), 8 runs (43 to 59 atoms): 577 to 1,547 s each on 32 vCPUs (AMD EPYC, Intel Xeon).", "relaxation with outer waters by B3LYP-D4 in C-PCM water, in PySCF, 6 runs (43 to 55 atoms): 378 to 1,236 s each on 16 vCPUs (AMD EPYC).", "vibrations with outer waters by B3LYP-D4 in C-PCM water, in PySCF, 16 runs (43 to 59 atoms): 1,061 to 3,025 s each on 32 vCPUs (AMD EPYC, Intel Xeon).", "def2-TZVPD single points in PySCF, in three functionals in SMD water, 3 runs (55 atoms): 1,295 to 1,653 s each on 16 vCPUs (AMD EPYC).", "def2-TZVPD single points in PySCF, in three functionals in SMD water, 3 runs (43 atoms): 897 to 1,159 s each on 8 vCPUs (AMD EPYC).", "a search by a learned potential (OrbMol-v2, with a cheap continuum and a closed-shell stand-in for the centre), with single points and forces by B3LYP-D4 in C-PCM water in PySCF (23 atoms): 911 s on 8 vCPUs (AMD EPYC).", "relaxation with outer waters by B3LYP-D4 in C-PCM water, in PySCF, 2 runs (59 atoms): 1,145 to 1,645 s each on 32 vCPUs (AMD EPYC).", "def2-TZVPD single points in PySCF, in three functionals in SMD water, 2 runs (59 atoms): 1,325 to 1,635 s each on 32 vCPUs (Intel Xeon)."]}